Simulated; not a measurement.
{"fragment": "Mo(CH3NCH2)(N(CH3)2)3", "formula": "MoC8H23N4", "face": "Mo(321)", "about": "Part of a network of reactions for the thermal atomic layer deposition of Mo on itself. The slab was cut from the crystal at rev-vdW-DF2's lattice (a = 3.149 Å), and is 8.2 Å thick, with its lowest 45% of atoms held. It has narrow (110) terraces, between close-packed steps. In rev-vdW-DF2's tests of this slab with Cl, CO and an adatom, a finer k-mesh than the energies' moved an energy of adsorption by up to 0.02 eV (0.9%), a wider cell (where the site was the same) by 0.010 eV (0.5%), and more held layers by 0.007 eV (0.4%), where the percentages are of those energies' mean size.", "method": "Plane-wave PAW DFT. rev-vdW-DF2 made the structures and vibrations, from starts that learned potentials proposed, and r²SCAN+rVV10, optB88-vdW and RPBE are single points on those structures. optB88-vdW is close kin to rev-vdW-DF2, so their agreement shows little, and RPBE has no dispersion, so it binds large fragments too weakly. A star marks what is adsorbed. Each fragment is alone in its cell on a clean face, where a film that grows is crowded and rough. Energies are electronic, with no zero-point energy unless they say so. The slab is Mo99, with its lowest 45 atoms held, in a cell of 1.67 nm² by 27.5 Å, with a dipole correction. Its k-mesh is 2×2 shifted for structures and 2×2 shifted for energies, which are extrapolated from a Gaussian smearing of 0.2 eV. Each energy had a search for lower electronic states. rev-vdW-DF2's also tested for a magnet, and the other methods have spin only where it found one. Free molecules and solids were relaxed in rev-vdW-DF2 too, in cells and meshes of their own, and each method has one cutoff for them and the slab. Atoms count as bonded within 1.22 times the sum of their covalent radii plus 0.1 Å, and hollows of different stacking aren't told apart. Wavenumbers are with the slab held still, so by the reduced mass the stretch of a bond to one of its atoms is too low, by up to about half where that atom is much the lighter.", "search": "The learned potential PET-MAD relaxed 112 starts, which were made by docking it at random sites. It then tried 96 changes to the lowest. Another learned potential relaxed 144 more starts. DFT relaxed 4 of the proposed structures.", "known_errors": ["Against 9 binding energies of H, O and small molecules on Ru, Rh and Ir, derived from measurements, the mean absolute error was 0.33 eV (29% of the mean size) in rev-vdW-DF2, 0.49 (43%) in r²SCAN+rVV10, 0.33 (29%) in optB88-vdW and 0.29 (25%) in RPBE. In rev-vdW-DF2, all of them were too strong. RPBE's error is mostly that of NH₃ and two alkanes, which it binds too weakly or not at all. In rev-vdW-DF2, 7 differences between them of over 0.2 eV (0.61 on average) were 25% off, and 100% had the right sign. So rev-vdW-DF2 missed our pass mark (0.2 eV and 25%, with differences under 50% off and 85% right in sign). Trends between faces are barely tested. No measured case had a halogen, a precursor or a large ligand, or was on Mo or a compound.", "In all 26 whole reactions that were checked against tabulated enthalpies (of metal halides, carbonyls and RuO₄), all four methods put the way from the gaseous precursor to the film too far uphill, by a mean 1.6 to 1.9 eV a molecule (47% to 57% of the mean size). Their spread doesn't show this error, and how it's shared among the steps is unknown.", "A random 75 early fragments were searched again, about three times as hard and from another seed. In rev-vdW-DF2 that found a state over 0.1 eV lower (3% of a mean formation energy) in 6 of them, by at most 0.8 eV. The larger ones among them had had about 50 to 65 starts on PET-MAD, where later ones have 112."], "first_starts_that_became_something_else_on_PET-MAD": {"Mo(CH3NCH2)(N(CH3)2)2* + N(CH3)2*": 26, "Mo(N(CH3)2)3* + CH3NCH2*": 8, "Mo(N(CH3)2)3(CH3NCH)* + H*": 2, "Mo(CH3NCH2)(N(CH3)2)* + 2 N(CH3)2*": 1, "others": 1}, "formation_energy_eV": {"reaction": "Mo(solid) + 8 CH4(g) + 4 NH3(g) → Mo(CH3NCH2)(N(CH3)2)3* + 10.5 H2(g)", "rev-vdW-DF2": 4.86, "r²SCAN+rVV10": 5.43, "optB88-vdW": 4.51, "RPBE": 9.5, "range": "4.99 eV, 82% of their mean size (0.92 eV without RPBE)", "signs": "agree"}, "in_rev-vdW-DF2": {"bonded": "Mo to 3 Mo; C to 2 Mo; N to 1 Mo (×3)", "bonds_to_the_slab_Å": {"Mo1–Mo(s)": [2.6, 2.81, 3.12], "C2–Mo(s)": [2.3, 2.37], "N5–Mo(s)": [2.08], "N23–Mo(s)": [2.16], "N32–Mo(s)": [2.25]}, "own_bonds_Å": {"Mo1–N5": 2.13, "C2–N5": 1.45, "N5–C6": 1.47, "Mo1–N14": 2.02, "C10–N14": 1.46, "N14–C15": 1.45, "Mo1–N23": 2.13, "C19–N23": 1.48, "N23–C24": 1.47, "Mo1–N32": 2.08, "C28–N32": 1.47, "N32–C33": 1.47}, "bader_charge_e": -0.79, "bader_charges_e": {"Mo1": 1.39, "C2": -0.07, "N5": -1.09, "C6": 0.32, "C10": 0.33, "N14": -1.04, "C15": 0.34, "C19": 0.28, "N23": -1.11, "C24": 0.29, "C28": 0.28, "N32": -1.09, "C33": 0.26}, "work_function_eV": {"clean": 4.46, "with_it": 3.35}, "d_band_centre_of_the_bonded_atoms_when_clean_eV": -0.16, "largest_move_of_a_slab_atom_Å": 0.2, "wavenumbers_cm-1": "54 56 62 92 96 103 115 131 139 147 161 173 182 188 194 213 222 228 235 238 250 253 272 292 305 314 322 337 337 374 381 443 453 467 498 508 529 536 594 857 871 885 927 988 997 1008 1022 1034 1043 1052 1058 1083 1088 1091 1096 1101 1113 1130 1135 1166 1180 1184 1212 1348 1365 1370 1376 1381 1383 1388 1392 1398 1399 1402 1407 1411 1415 1424 1425 1428 1435 1441 1447 1450 1452 2701 2738 2792 2840 2854 2861 2885 2890 2895 2901 2904 2910 2913 2924 2943 2952 2957 2977 3012 3021 3024 3063 3074", "poses_and_their_eV_above_it_on_the_structures_mesh": [["Mo to 3 Mo; C to 2 Mo; N to 1 Mo (×3)", 0.0], ["Mo to 6 Mo; C to 3 Mo; H to 1 Mo (×3); N to 1 Mo (×3); C to 1 Mo", 0.05], ["Mo to 5 Mo; C to 3 Mo; H to 1 Mo (×2); N to 1 Mo (×4); C to 1 Mo", 0.17]], "structure_Å": "Mo1 0.00 0.00 2.20; C2 -2.98 -0.47 1.98; H3 -2.76 -1.38 2.55; H4 -4.02 -0.13 2.20; N5 -2.04 0.61 2.18; C6 -2.62 1.84 2.74; H7 -2.78 1.75 3.83; H8 -1.98 2.70 2.53; H9 -3.59 2.03 2.25; C10 0.93 -0.37 5.04; H11 1.86 -0.37 4.46; H12 0.98 0.46 5.78; H13 0.90 -1.31 5.62; N14 -0.25 -0.24 4.19; C15 -1.44 -0.31 5.02; H16 -1.49 0.54 5.73; H17 -1.42 -1.23 5.63; H18 -2.35 -0.32 4.42; C19 0.63 2.96 2.80; H20 -0.21 3.31 2.19; H21 1.38 3.77 2.81; H22 0.29 2.77 3.84; N23 1.23 1.74 2.21; C24 2.58 1.57 2.77; H25 3.04 0.63 2.45; H26 2.57 1.63 3.88; H27 3.25 2.40 2.42; C28 -0.37 -2.98 2.13; H29 -0.43 -2.97 3.23; H30 -1.39 -2.83 1.72; H31 -0.01 -3.96 1.78; N32 0.54 -1.93 1.64; C33 1.87 -2.18 2.22; H34 2.32 -3.08 1.73; H35 1.81 -2.36 3.31; H36 2.57 -1.36 1.99; Mo(s) 0.42 -1.41 -0.55; Mo(s) -1.62 0.24 0.18; Mo(s) 0.84 1.65 0.09; Mo(s) -3.99 -1.16 0.03"}, "doubts": ["Some of these results are doubtful; see the notes after them."], "notes_on_the_results": {"doubts": ["In DFT 1 of its 4 starts didn't stay whole, and the lowest of those became Mo(CH3NCH2)(N(CH3)2)* + 2 N(CH3)2*, so this minimum may be a high and short-lived one, whose energy is no guide to how strongly the face binds it."]}, "run_times": ["a search for a fragment's poses with the learned potential PET-MAD (135 atoms): 2,334 s on 16 vCPUs (Intel Xeon).", "relaxations with a learned potential, and not DFT (135 atoms): 45 s on one shared H100.", "rev-vdW-DF2 relaxation of a slab, 5 runs (99 to 135 atoms): 82 to 1,172 s each on 16 vCPUs (AMD EPYC).", "rev-vdW-DF2 single point on a slab, with a search for lower electronic states, 4 runs (99 to 135 atoms): 55 to 4,366 s each on 16 vCPUs (AMD EPYC, Intel Xeon).", "r²SCAN+rVV10 single point on a slab, with a search for lower electronic states, 2 runs (99 to 135 atoms): 239 to 877 s each on 16 vCPUs (AMD EPYC).", "optB88-vdW single point on a slab, with a search for lower electronic states, 2 runs (99 to 135 atoms): 101 to 105 s each on 16 vCPUs (AMD EPYC).", "RPBE single point on a slab, with a search for lower electronic states, 2 runs (99 to 135 atoms): 40 to 61 s each on 16 vCPUs (AMD EPYC).", "rev-vdW-DF2 force constants of an adsorbate by finite differences in the DFT code, 6 runs (135 atoms): 1,345 to 3,856 s each on 16 vCPUs (AMD EPYC, Intel Xeon)."]}